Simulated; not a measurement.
{"material": "amorphous Si₄₄Ge₁₆Se₂₆Te₁₄", "family": "selector and phase-change alloys", "design": {"base": "Si", "second": "Ge", "second_percent": 16, "third": "Se", "third_percent": 26, "fourth": "Te", "fourth_percent": 14}, "nominal_atomic_percent": {"Ge": 16.0, "Se": 26.0, "Si": 44.0, "Te": 14.0}, "method": "One cell of this glass, which learned potentials quenched from the melt and DFT then relaxed. One cell's values scatter about the glass's. The melts were cooled under a load, which was chosen to bring six trial glasses near their measured densities. So fast a quench leaves more disorder than a real glass has, and the composition may really crystallise or unmix. VASP then calculated the cells in r²SCAN+rVV10 at one k-point, without spin. A cell counts as relaxed if no force is over 0.15 eV/Å. A learned potential proposes how the ions follow a strain or a field, and directions in which it slides are pinned. That can leave one cell's modulus a fifth too high. The moduli are Voigt's averages, an upper bound. Neighbours are counted within 0.4 Å of the sum of their covalent radii but not across four-membered rings, and their means are over the atoms. The mean bond length averages each kind of bond's median. The formation energy is from the elements' crystals and molecules, whose runs had their own cutoff and k-meshes, with no correction. The electrons' responses are plain r²SCAN's. The spectrum is of independent electrons on a finer mesh, with the empty bands raised by HSE06's shift. Tauc's line is fitted where α is 100,000 to 400,000 per cm. The index is at 1550 nm, from that spectrum alone. The index leaves out the defects' absorption, below the Tauc gap or under 0.25 eV in r²SCAN. A nearly gapless cell's index can be a fifth from the others'.", "check_against_measurements": {"summary": "Against measurements on chalcogenide films and glasses, this method's mean error, and its root-mean-square error in a change, were: density 3% low and 4% (32 cases, and 1 with no value); Young's modulus 14% low and 20% (32 cases); index 7% high and 11% (18 cases); dielectric constant κ 4% high and 24% (8 cases, and 2 with no value); Tauc gap 22% low and 29% (27 cases). Over amorphous materials of all sorts, they were 1% high and 2% for 50 bond lengths, and 1% high and 13% for 53 coordination numbers. Between like materials the Tauc gap did no better than predicting no change. There were too few cases to judge dielectric constant κ. No formation energy or thermal conductivity was compared.", "properties": {"density": {"bar": "met", "least_change_taken_as_resolved": "10%"}, "Young's modulus": {"bar": "missed, with an error in a change of 20%, against a bar of 13% and 44% for predicting no change", "least_change_taken_as_resolved": "22%"}, "refractive index": {"bar": "missed, with an error in a change of 11%, against a bar of 3.5% and 22% for predicting no change", "least_change_taken_as_resolved": "13%"}, "mean bond length": {"bar": "missed, with an error in a change of 2.7% among films, against a bar of 2% and 22% for predicting no change", "least_change_taken_as_resolved": "4%"}, "mean coordination number": {"bar": "missed, with an error in a change of 13% (15% among films), against a bar of 10% and 69% for predicting no change", "least_change_taken_as_resolved": "17%"}}, "failed": {"Tauc gap, between like materials": "an error in a change of 29%, against a bar of 9% and 24% for predicting no change"}}, "atoms_in_the_cell": {"Ge": 16, "Se": 26, "Si": 44, "Te": 14}, "density_g_per_cm3": 3.906, "youngs_modulus_gpa": 44.553, "mean_coordination": 3.2, "mean_bond_length_angstrom": 2.406, "formation_energy_ev_per_atom": -0.05, "static_dielectric_constant": 12.556, "refractive_index": 3.285, "tauc_gap_ev": 1.223, "bulk_modulus_gpa": 30.85, "shear_modulus_gpa": 17.689, "electronic_dielectric_constant": 10.196, "hse06_gap_between_levels_at_gamma_ev": 0.832, "failures": [], "structure_from_the_learned_potential": {"cubic_cell_side_angstrom": 13.866, "positions_angstrom": {"Ge": [[3.875, 5.36, 10.282], [11.889, 11.294, 0.334], [0.181, 11.013, 7.266], [10.631, 8.23, 2.202], [1.243, 1.874, 11.142], [7.771, 5.306, 1.175], [3.975, 2.73, 13.739], [7.36, 5.519, 3.702], [2.472, 4.68, 0.119], [0.992, 6.204, 6.845], [1.009, 9.686, 9.282], [1.966, 5.554, 11.801], [9.821, 13.208, 10.384], [2.303, 9.575, 11.508], [0.634, 4.504, 8.709], [9.995, 0.454, 8.172]], "Se": [[7.527, 9.004, 7.923], [7.091, 13.678, 2.323], [0.647, 0.393, 5.253], [10.336, 10.895, 6.896], [7.66, 3.144, 4.347], [12.446, 7.915, 5.557], [9.023, 2.551, 7.535], [4.553, 9.221, 10.726], [8.233, 13.59, 6.275], [10.823, 10.258, 12.316], [7.393, 10.503, 4.371], [8.865, 9.741, 1.74], [2.388, 8.141, 7.912], [4.091, 13.313, 11.958], [10.479, 3.074, 1.583], [12.312, 4.056, 12.301], [2.469, 13.746, 8.06], [5.047, 8.162, 5.583], [7.205, 11.496, 13.313], [5.031, 11.711, 7.009], [8.925, 7.201, 10.412], [1.926, 7.596, 2.761], [13.447, 7.465, 13.572], [10.824, 0.82, 4.565], [5.986, 1.119, 8.514], [13.209, 8.131, 10.022]], "Si": [[12.525, 11.297, 3.8], [7.055, 2.114, 2.412], [11.52, 1.295, 0.598], [13.563, 1.66, 1.69], [7.763, 5.22, 9.893], [1.876, 10.469, 13.773], [3.418, 6.357, 1.519], [7.864, 1.622, 12.835], [4.787, 2.533, 2.096], [5.872, 7.452, 7.617], [4.169, 7.513, 9.258], [2.368, 13.093, 2.393], [0.353, 4.051, 11.029], [12.774, 3.271, 7.635], [1.13, 0.099, 0.653], [12.578, 9.732, 2.041], [8.202, 13.423, 0.298], [11.592, 1.849, 12.158], [9.488, 1.699, 11.132], [13.067, 0.8, 10.644], [2.811, 1.72, 9.413], [10.451, 13.086, 1.133], [5.979, 4.867, 11.408], [12.886, 1.589, 4.031], [8.845, 9.862, 13.338], [5.783, 2.6, 12.099], [0.833, 12.251, 3.995], [0.169, 12.1, 13.44], [2.934, 3.886, 8.614], [4.769, 1.146, 10.504], [6.723, 12.888, 7.988], [8.343, 7.641, 12.594], [2.588, 0.973, 12.908], [12.254, 10.192, 5.871], [12.423, 1.026, 8.344], [0.721, 8.797, 1.166], [10.616, 12.663, 3.483], [6.296, 9.946, 6.274], [9.122, 11.752, 5.139], [6.516, 6.307, 13.244], [8.355, 3.035, 0.745], [0.249, 13.477, 7.491], [0.869, 7.638, 11.68], [9.377, 3.509, 9.574]], "Te": [[4.878, 7.982, 0.332], [3.165, 4.63, 6.276], [2.017, 10.608, 5.443], [3.777, 11.263, 1.418], [12.754, 3.851, 5.142], [7.546, 11.899, 10.075], [3.6, 1.012, 3.725], [4.677, 4.902, 3.19], [0.562, 4.054, 1.801], [13.628, 12.227, 10.943], [10.085, 7.381, 4.604], [10.078, 6.405, 0.264], [11.275, 4.993, 8.787], [6.877, 5.17, 7.52]]}}, "structure_relaxed_by_dft": {"cubic_cell_side_angstrom": 13.841, "positions_angstrom": {"Ge": [[3.867, 5.303, 10.207], [11.928, 11.191, 0.387], [13.791, 10.921, 7.28], [10.508, 8.185, 2.201], [1.364, 2.042, 11.199], [7.822, 5.253, 0.98], [4.07, 2.721, 13.74], [7.522, 5.464, 3.508], [2.562, 4.692, 0.09], [0.944, 6.382, 6.879], [1.139, 9.868, 9.331], [2.041, 5.746, 11.797], [9.618, 12.877, 10.569], [2.635, 9.912, 11.613], [0.639, 4.604, 8.697], [10.122, 0.544, 8.738]], "Se": [[7.524, 8.92, 7.692], [7.069, 13.665, 2.143], [0.641, 0.361, 5.299], [10.069, 11.11, 6.764], [7.861, 3.128, 4.23], [12.165, 7.97, 5.621], [8.982, 2.33, 7.575], [4.85, 8.989, 10.784], [7.772, 13.678, 5.866], [10.888, 10.124, 12.294], [7.245, 10.404, 4.187], [8.765, 9.733, 1.656], [2.431, 8.168, 7.961], [4.086, 13.273, 11.912], [10.498, 3.087, 1.56], [12.313, 4.163, 12.3], [2.306, 13.584, 8.205], [4.95, 8.036, 5.481], [7.224, 11.479, 13.109], [4.874, 11.547, 6.915], [8.855, 7.208, 10.308], [1.959, 7.459, 2.987], [13.593, 7.432, 13.703], [10.781, 0.77, 4.594], [5.7, 1.043, 8.298], [13.339, 8.276, 10.223]], "Si": [[12.358, 11.29, 3.777], [7.114, 2.121, 2.321], [11.56, 1.295, 0.595], [13.6, 1.612, 1.704], [7.71, 5.206, 9.824], [2.0, 10.297, 0.162], [3.44, 6.317, 1.626], [7.959, 1.566, 12.643], [4.844, 2.545, 2.151], [5.838, 7.375, 7.513], [4.229, 7.466, 9.237], [2.418, 13.064, 2.518], [0.402, 4.213, 11.046], [12.771, 3.311, 7.688], [1.219, 0.036, 0.723], [12.501, 9.61, 2.144], [8.244, 13.381, 0.157], [11.694, 1.931, 12.176], [9.677, 1.778, 11.012], [13.229, 0.865, 10.789], [2.787, 1.704, 9.364], [10.469, 13.05, 1.043], [5.951, 4.839, 11.356], [12.849, 1.532, 4.04], [8.85, 9.834, 13.241], [5.828, 2.557, 12.014], [0.738, 12.197, 3.999], [0.291, 11.95, 13.564], [2.87, 3.848, 8.529], [4.749, 1.11, 10.43], [6.593, 12.868, 7.691], [8.284, 7.642, 12.482], [2.636, 0.983, 12.935], [11.973, 10.269, 5.827], [12.475, 1.106, 8.548], [0.755, 8.745, 1.439], [10.481, 12.659, 3.396], [6.189, 9.858, 6.111], [8.829, 11.854, 4.957], [6.458, 6.308, 13.156], [8.422, 2.989, 0.604], [0.109, 13.393, 7.503], [1.087, 7.942, 11.852], [9.377, 3.575, 9.451]], "Te": [[4.935, 7.959, 0.483], [2.971, 4.669, 6.188], [1.799, 10.482, 5.442], [3.849, 11.211, 1.663], [12.646, 3.786, 5.158], [7.285, 11.907, 9.894], [3.69, 1.038, 3.826], [4.793, 4.885, 3.265], [0.708, 3.965, 1.869], [13.6, 12.232, 11.077], [9.875, 7.245, 4.55], [10.105, 6.438, 0.151], [11.207, 5.101, 8.645], [6.835, 5.078, 7.437]]}}, "run_times": ["melt and quench on a learned NEP in LAMMPS, and an anneal on PET-MAD-S 1.6, 6 runs (100 atoms): 1,273 to 1,711 s each on 4 vCPUs (AMD EPYC).", "r²SCAN+rVV10 relaxation in VASP, 6 runs (100 atoms): 334 to 1,014 s each on 16 vCPUs (AMD EPYC, Intel Xeon).", "r²SCAN response to a field in VASP, 4 runs (100 atoms): 1,322 to 2,443 s each on 16 vCPUs (AMD EPYC, Intel Xeon).", "r²SCAN+rVV10 force constants in VASP, 4 runs (100 atoms): 430 to 487 s each on 16 vCPUs (AMD EPYC, Intel Xeon).", "r²SCAN+rVV10 elastic constants in VASP, 6 runs (100 atoms): 536 to 1,418 s each on 16 vCPUs (AMD EPYC, Intel Xeon).", "HSE06 levels in VASP, 4 runs (100 atoms): 95 to 155 s each on 16 vCPUs (AMD EPYC).", "r²SCAN optical spectrum in VASP, 4 runs (100 atoms): 508 to 577 s each on 16 vCPUs (AMD EPYC)."]}